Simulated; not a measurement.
{"formula": "Pb2ZnF6", "space_group": "P4_2/ncm", "property": "spin–orbit splittings at the band edges", "method": {"name": "r²SCAN with spin–orbit coupling", "program": "dft", "known_error": "In our tests on 11 semiconductors with no atom heavier than tellurium, r²SCAN's split-off energies were typically 5% under the measured ones (in Carrier and Wei, arXiv:cond-mat/0403409), while its gaps are usually too narrow, and its spin splittings have had only one test against measurement (Sakano et al., arXiv:1205.3005)."}, "notes": ["The bands, and so the gap, were made self-consistent with spin–orbit coupling, with no atom moved.", "The crystal has an inversion, which with time reversal keeps every level twofold, so no band's spins are split.", "The remaining notes are on the crystal's structure and ground state.", "Without spin–orbit coupling, the gap in r²SCAN of a halide of Tl or Pb is typically about 10% too narrow.", "With spin–orbit coupling a gap in r²SCAN is usually too narrow, so it needn't be nearer the real one than the gap without."], "caution": "The crystal's structure or ground state is in some doubt; see the notes after the results.", "values": {"r²SCAN_gap_without_the_coupling_eV": 4.41, "r²SCAN_gap_with_the_coupling_eV": 4.06, "valence_top_at": "Γ", "conduction_bottom_at": "Γ", "valence_spin_splitting_meV": 0, "valence_spin_splitting_coefficient_α_eV_Å": 0, "conduction_spin_splitting_meV": 0, "conduction_spin_splitting_coefficient_α_eV_Å": 0}, "structure": {"origin_choice": 2, "cell": {"a": 5.645, "c": 15.942}, "sites": [["Pb", "8i", 0.0101, 0.0101, 0.1556], ["Zn", "4c", 0, 0, 0.5], ["F", "4a", 0.75, 0.25, 0], ["F", "4b", 0.75, 0.25, 0.75], ["F", "4e", 0.25, 0.25, 0.2579], ["F", "4e", 0.25, 0.25, 0.4662], ["F", "8i", 0.0542, 0.0542, 0.6219]], "relaxed_in": "r²SCAN", "starting_structure": "a calculated one from the Materials Project"}, "ground_state": {"method": "r²SCAN", "program": "dft", "energy_above_hull_meV_per_atom": 0, "magnetic_order": "none"}, "notes_on_the_results": {"notes": ["Without the coupling, neither edge is a threefold level that lies clear of the other bands, so no split-off energy is given.", "The remaining notes are on the crystal's structure and ground state.", "The ground state's band edges weren't searched for again with spin–orbit coupling, so its gap with that may be too wide."]}, "run_times": {"this_property": ["r²SCAN+SOC single point with band energies (36 atoms, 16 k-points, with a search for the band edges over many further k-points): 24 s on 16 vCPUs (AMD EPYC)."]}}